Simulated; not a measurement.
{"material": "P6₃/mmc C(0001) on Pnma PtSi(101)", "family": "joints between two conductors", "design": {"substrate": "PtSi", "film": "C P6_3/mmc", "fit": 1}, "method": "One abrupt interface between two stoichiometric slabs in vacuum, at 0 K, with the film strained to the substrate. Indices are on the axes of each space group's standard setting. Each crystal was relaxed beforehand in r²SCAN+rVV10 in VASP. The learned potential PET-MAD ranked its faces and endings, and with D3 chose the arrangement, and but for magnetic metals and some other magnets set the film's thinning and inner displacements and each slab's far face, which DFT holds as they are. r²SCAN+rVV10 in our DFT code (PAW, 480 eV, dipole correction) relaxed up to 6 Å on each side of the interface, and the same atoms of each slab alone, for up to three pairs of endings. The values are those of the pair with the highest work of separation less the cost of its two cuts, which is the potential's less what the bare slabs gain in DFT.", "check_against_measurements": {"summary": "The works were compared with published values for 30 pairs. The 6 pairs of solid elements, whose values rest on estimated surface energies, were 0.27 J/m² off (root mean square), but the 24 of a metal on a carbide, nitride or boride, mostly measured as liquid drops and then raised by 28% (the median by which the solid metals' calculated surface energies exceed their liquids' measured surface tensions), were 1.3 J/m² too high on average, and their differences hardly beat predicting none (1.15 against 1.26 J/m²). The work functions of 41 faces, nearly all of elements, were 0.31 eV off, and 0.11 eV too low on average. Works between other compounds, and the distance, are unchecked. About a fifth of the library was added after this comparison: most of its magnets, ordered alloys and semimetals, every crystal of over 24 atoms, and those with Pr, Nd or a noble gas.", "properties": {"work of separation": {"bar": "missed, with an error in a change of 1.18 J/m², against a bar of 0.45 and 1.44 for predicting no change", "least_change_taken_as_resolved": "1.45 J/m²"}, "contact potential": {"bar": "missed, with an error in a change of 0.41 eV, against a bar of 0.30 and 0.82 for predicting no change", "least_change_taken_as_resolved": "0.45 eV"}}}, "warnings": ["Nothing tests how far the two crystals would react in time, or whether this interface could be grown. Other faces, endings or oxygen contents can give very different values."], "caution": "Some of these results are doubtful; see the notes after them.", "substrate": {"formula": "PtSi", "space_group": "Pnma", "lattice_lengths_A": [5.611, 3.606, 5.932], "face": "(101)", "cells_in_the_ending": 1, "outer_planes_before_relaxing": "Pt₂Si, Si at 0.9 Å, Si at 1.7 Å, Pt₂Si at 2.5 Å", "on_the_relaxed_bare_face": "each element's outermost atom lies at a depth of 0.0 Å for Si and 0.1 Å for Pt", "bare_work_function_eV": 5.13}, "film": {"formula": "C", "space_group": "P6_3/mmc", "lattice_lengths_A": [2.456, 2.456, 6.64], "face": "(0001)", "cells_in_the_ending": 1, "outer_planes_before_relaxing": "C₂, C₂ at 3.3 Å", "note": "The lattice lengths are the unstrained crystal's, and the bare levels the strained film's.", "bare_work_function_eV": 3.99}, "fit": "12 cells of C(0001) on 2 of PtSi(101), with [1-210] along [010], in 58.9 Å² and 144 atoms; the film is strained by −2.1% and −4.0% in the plane and −0.9% along its normal", "values": {"work_of_separation_J_per_m2": 0.46, "shortest_distance_across_A": 3.36, "contact_potential_eV": -1.13}, "standard_errors": {"contact_potential_eV": 0.18}, "definitions": {"work_of_separation_J_per_m2": "The energy to part the interface into two relaxed slabs, with the film still strained.", "shortest_distance_across_A": "The shortest distance between an atom of the substrate and one of the film.", "contact_potential_eV": "The film's work function less the substrate's, on the bare faces that join.", "standard_errors": "Rough allowances for tied endings, a field in a slab, charge in r²SCAN's bands or a semimetal's gap on the k-mesh. They aren't statistical, and leave out the method's own error."}, "search": ["the learned potential PET-MAD, with D3's dispersion, relaxed 32 placings, and has a work of separation of 0.33 J/m² for this one", "PtSi ends, before relaxing and in one cell of its face, in Pt₂Si, Si at 0.9 Å, Si at 1.7 Å, Pt₂Si at 2.5 Å", "C ends, before relaxing and in one cell of its face, in C₂, C₂ at 3.3 Å"], "other_endings": [], "bonding": "shortest distance across 3.36 Å (C–Pt, the film's atom first); contacts within 1.17 times their covalent radii and 0.7 Å of both atoms' shortest: none", "structure": {"cell_A": [[7.212, 0.0, 0.0], [0.0, 8.165, 0.0], [0.0, 0.0, 38.4]], "symbols": "Pt Pt Si Si Si Si Pt Pt Pt Pt Si Si Si Si Pt Pt Pt Pt Si Si Si Si Pt Pt Pt Pt Si Si Si Si Pt Pt Pt Pt Si Si Si Si Pt Pt Pt Pt Si Si Si Si Pt Pt C C C C C C C C C C C C C C C C C C C C C C C C C C C C C C C C C C C C C C C C C C C C C C C C C C C C C C C C C C C C C C C C C C C C C C C C C C C C C C C C C C C C C C C C C C C C C C C C", "substrate_atoms": 48, "positions_from_the_learned_potential_A": [[2.7, 4.35, 7.2], [0.9, 0.2, 7.23], [0.9, 5.94, 7.1], [0.9, 2.58, 7.76], [2.7, 0.48, 8.67], [2.71, 5.23, 9.34], [2.7, 2.79, 9.6], [0.91, 6.8, 9.62], [2.71, 0.4, 11.12], [0.9, 4.45, 11.18], [0.9, 2.04, 11.3], [0.9, 6.82, 12.0], [2.7, 4.74, 12.77], [2.72, 1.37, 13.47], [2.7, 7.12, 13.6], [0.92, 3.01, 13.64], [2.73, 4.75, 15.14], [0.9, 0.64, 15.17], [0.92, 6.34, 15.4], [0.9, 2.92, 16.09], [2.71, 0.82, 17.03], [2.71, 5.64, 17.61], [2.7, 3.2, 17.54], [0.9, 7.22, 17.55], [6.3, 4.35, 7.2], [4.51, 0.2, 7.23], [4.51, 5.94, 7.1], [4.51, 2.58, 7.76], [6.31, 0.48, 8.67], [6.32, 5.23, 9.34], [6.3, 2.79, 9.6], [4.52, 6.8, 9.62], [6.32, 0.4, 11.12], [4.5, 4.45, 11.18], [4.51, 2.04, 11.3], [4.51, 6.82, 12.0], [6.31, 4.74, 12.77], [6.32, 1.37, 13.47], [6.3, 7.12, 13.6], [4.53, 3.01, 13.64], [6.34, 4.75, 15.14], [4.5, 0.64, 15.17], [4.53, 6.34, 15.4], [4.5, 2.92, 16.1], [6.31, 0.82, 17.03], [6.32, 5.63, 17.61], [6.31, 3.19, 17.54], [4.51, 7.22, 17.56], [0.11, 1.76, 31.3], [6.12, 1.09, 31.3], [0.14, 1.73, 27.76], [6.15, 2.41, 27.76], [0.13, 1.78, 24.1], [6.14, 1.11, 24.12], [0.12, 1.62, 20.64], [6.13, 2.29, 20.66], [0.11, 5.84, 31.3], [6.12, 5.17, 31.3], [0.14, 5.81, 27.76], [6.15, 6.49, 27.76], [0.13, 5.87, 24.43], [6.14, 5.19, 24.41], [0.12, 5.7, 21.01], [6.13, 6.38, 20.99], [6.12, 3.8, 31.3], [4.92, 3.13, 31.3], [6.15, 3.77, 27.76], [4.95, 4.45, 27.76], [6.14, 3.82, 24.28], [4.94, 3.15, 24.2], [6.13, 3.66, 20.8], [4.93, 4.33, 20.89], [4.92, 1.76, 31.3], [3.72, 1.09, 31.3], [4.95, 1.73, 27.76], [3.75, 2.41, 27.76], [4.94, 1.78, 24.1], [3.73, 1.1, 24.12], [4.93, 1.62, 20.64], [3.73, 2.29, 20.65], [6.12, 7.89, 31.3], [4.92, 7.21, 31.3], [6.15, 7.85, 27.76], [4.95, 0.36, 27.76], [6.14, 7.91, 24.25], [4.94, 7.23, 24.34], [6.13, 7.74, 20.85], [4.93, 0.25, 20.76], [4.92, 5.84, 31.3], [3.72, 5.17, 31.3], [4.95, 5.81, 27.76], [3.75, 6.49, 27.76], [4.94, 5.87, 24.43], [3.73, 5.19, 24.41], [4.93, 5.7, 21.0], [3.73, 6.38, 21.0], [3.72, 3.8, 31.3], [2.51, 3.13, 31.3], [3.75, 3.77, 27.76], [2.54, 4.45, 27.76], [3.73, 3.82, 24.28], [2.53, 3.15, 24.2], [3.73, 3.66, 20.79], [2.53, 4.33, 20.89], [2.51, 1.76, 31.3], [1.31, 1.09, 31.3], [2.54, 1.73, 27.76], [1.34, 2.41, 27.76], [2.53, 1.78, 24.11], [1.33, 1.11, 24.12], [2.53, 1.62, 20.65], [1.32, 2.29, 20.65], [3.72, 7.89, 31.3], [2.51, 7.21, 31.3], [3.75, 7.85, 27.76], [2.54, 0.36, 27.76], [3.73, 7.91, 24.25], [2.53, 7.23, 24.34], [3.73, 7.74, 20.86], [2.52, 0.25, 20.77], [2.51, 5.84, 31.3], [1.31, 5.17, 31.3], [2.54, 5.81, 27.76], [1.34, 6.49, 27.76], [2.53, 5.87, 24.43], [1.33, 5.19, 24.42], [2.53, 5.7, 21.02], [1.32, 6.38, 21.01], [1.31, 3.8, 31.3], [0.11, 3.13, 31.3], [1.34, 3.77, 27.76], [0.14, 4.45, 27.76], [1.33, 3.82, 24.28], [0.13, 3.15, 24.2], [1.32, 3.66, 20.79], [0.12, 4.33, 20.89], [1.31, 7.89, 31.3], [0.11, 7.21, 31.3], [1.34, 7.85, 27.76], [0.14, 0.36, 27.76], [1.33, 7.91, 24.25], [0.13, 7.23, 24.34], [1.32, 7.74, 20.87], [0.12, 0.25, 20.76]], "relaxed_positions_A": [[2.7, 4.35, 7.2], [0.9, 0.2, 7.23], [0.9, 5.94, 7.1], [0.9, 2.58, 7.76], [2.7, 0.48, 8.67], [2.71, 5.23, 9.34], [2.7, 2.79, 9.6], [0.91, 6.8, 9.62], [2.71, 0.4, 11.12], [0.9, 4.45, 11.18], [0.9, 2.04, 11.3], [0.9, 6.82, 12.0], [2.7, 4.74, 12.77], [2.71, 1.4, 13.47], [2.7, 7.16, 13.56], [0.9, 3.06, 13.64], [2.71, 4.83, 15.13], [0.9, 0.62, 15.15], [0.9, 6.39, 15.42], [0.9, 2.94, 16.07], [2.71, 0.91, 16.95], [2.71, 5.69, 17.68], [2.71, 3.28, 17.48], [0.91, 7.24, 17.59], [6.3, 4.35, 7.2], [4.51, 0.2, 7.23], [4.51, 5.94, 7.1], [4.51, 2.58, 7.76], [6.31, 0.48, 8.67], [6.32, 5.23, 9.34], [6.3, 2.79, 9.6], [4.52, 6.8, 9.62], [6.32, 0.4, 11.12], [4.5, 4.45, 11.18], [4.51, 2.04, 11.3], [4.51, 6.82, 12.0], [6.31, 4.74, 12.77], [6.31, 1.4, 13.47], [6.31, 7.15, 13.56], [4.51, 3.06, 13.63], [6.31, 4.83, 15.14], [4.51, 0.62, 15.15], [4.51, 6.39, 15.42], [4.51, 2.94, 16.07], [6.31, 0.91, 16.95], [6.31, 5.69, 17.68], [6.31, 3.29, 17.49], [4.51, 7.25, 17.59], [0.1, 1.74, 31.18], [6.11, 1.07, 31.18], [0.13, 1.71, 27.64], [6.14, 2.38, 27.64], [0.13, 1.79, 24.11], [6.14, 1.11, 24.11], [0.12, 1.48, 20.66], [6.14, 2.17, 20.68], [0.1, 5.82, 31.18], [6.11, 5.15, 31.18], [0.13, 5.79, 27.64], [6.14, 6.47, 27.64], [0.12, 5.88, 24.43], [6.13, 5.2, 24.42], [0.12, 5.57, 21.13], [6.13, 6.25, 21.09], [6.11, 3.78, 31.18], [4.91, 3.11, 31.18], [6.14, 3.75, 27.64], [4.93, 4.42, 27.64], [6.14, 3.83, 24.31], [4.93, 3.16, 24.22], [6.13, 3.53, 20.88], [4.93, 4.21, 21.01], [4.91, 1.74, 31.18], [3.7, 1.07, 31.18], [4.93, 1.71, 27.64], [3.73, 2.38, 27.64], [4.94, 1.8, 24.11], [3.73, 1.11, 24.11], [4.93, 1.49, 20.66], [3.73, 2.17, 20.71], [6.11, 7.86, 31.18], [4.91, 7.19, 31.18], [6.14, 7.83, 27.64], [4.93, 0.34, 27.64], [6.13, 7.91, 24.23], [4.93, 7.24, 24.32], [6.13, 7.61, 20.89], [4.93, 0.12, 20.76], [4.91, 5.82, 31.18], [3.7, 5.15, 31.18], [4.93, 5.79, 27.64], [3.73, 6.47, 27.64], [4.93, 5.88, 24.43], [3.73, 5.19, 24.42], [4.93, 5.57, 21.13], [3.73, 6.25, 21.11], [3.7, 3.78, 31.18], [2.5, 3.11, 31.18], [3.73, 3.75, 27.64], [2.53, 4.42, 27.64], [3.73, 3.83, 24.31], [2.53, 3.16, 24.22], [3.73, 3.53, 20.91], [2.53, 4.2, 21.04], [2.5, 1.74, 31.18], [1.3, 1.07, 31.18], [2.53, 1.71, 27.64], [1.33, 2.38, 27.64], [2.53, 1.8, 24.11], [1.33, 1.11, 24.12], [2.52, 1.49, 20.69], [1.32, 2.17, 20.72], [3.7, 7.86, 31.18], [2.5, 7.19, 31.18], [3.73, 7.83, 27.64], [2.53, 0.34, 27.64], [3.73, 7.91, 24.23], [2.53, 7.24, 24.32], [3.73, 7.61, 20.9], [2.53, 0.12, 20.8], [2.5, 5.82, 31.18], [1.3, 5.15, 31.18], [2.53, 5.79, 27.64], [1.33, 6.47, 27.64], [2.53, 5.88, 24.43], [1.32, 5.2, 24.42], [2.53, 5.57, 21.15], [1.33, 6.25, 21.11], [1.3, 3.78, 31.18], [0.1, 3.11, 31.18], [1.33, 3.75, 27.64], [0.13, 4.42, 27.64], [1.32, 3.83, 24.31], [0.12, 3.16, 24.22], [1.32, 3.53, 20.92], [0.12, 4.21, 21.02], [1.3, 7.86, 31.18], [0.1, 7.19, 31.18], [1.33, 7.83, 27.64], [0.13, 0.34, 27.64], [1.33, 7.92, 24.23], [0.12, 7.24, 24.32], [1.33, 7.61, 20.91], [0.13, 0.11, 20.77]], "largest_force_eV_per_A": 0.236}, "notes_on_the_results": {"warnings": ["C has few states at its Fermi level, which its faces, strain or doping can therefore move, and it's calculated without spin–orbit coupling. On this k-mesh its slab shows a gap of 0.36 eV, within which that level is unsure, and the standard errors allow half of it."]}, "run_times": ["structure search with the learned potential PET-MAD and D3 (144 atoms): 647 s on 16 vCPUs (AMD EPYC).", "r²SCAN+rVV10 relaxation of a slab in our DFT code, 4 runs (48 to 144 atoms): 54 to 411 s each on 16 vCPUs (AMD EPYC).", "r²SCAN+rVV10 single point of a slab in our DFT code (144 atoms): 270 s on 60 vCPUs (Intel Xeon).", "r²SCAN+rVV10 single point of a slab in our DFT code, 2 runs (48 to 96 atoms): 94 to 111 s each on 16 vCPUs (AMD EPYC)."]}